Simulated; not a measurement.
{"formula": "Hf", "space_group": "Fmm2", "property": "orbital make-up of the electronic states", "method": {"name": "r²SCAN, with Löwdin's projections of the states", "program": "our DFT code", "known_error": "In our tests on 61 crystals, our DFT code and VASP agreed within 0.05 eV on a centre and 1 point on a share nine times in ten, but another choice of orbitals often changes a share by 10 to 60% of itself, and typically moves a centre by 0.1 eV, or by 0.3 for an early metal's d and 0.7 for a metal's p."}, "notes": ["Our DFT code projects the states on free atoms' orbitals, made orthogonal by Löwdin's method, and our own script averages over energy, so counts and shares are approximate.", "A shell's centre is the mean energy of the middle 80% of its filled states, over all its element's atoms, and its marks are the means around their 10% and 90% points. Its count includes its share of the bonds, so a formally empty shell has one too.", "Energies are from the Fermi level, and states are counted down to −17 eV. A shell may have gaps between its marks, so its centre is a mean and needn't be a level. Weight in a distant band can pull a mark far out, and the centre too.", "Densities of states are of both spins, and are converged to about 5%, except beside narrow peaks and in dips. Those at the Fermi level are averaged over about 0.1 eV, so beside a steep edge they take in its tail.", "The rest of the states lies in shells that aren't named, such as most elements' outer s, or in no orbital, as between the atoms. Most metals' empty p shells aren't projected on, so their neighbours' counts and shares take in part of that weight.", "These states are calculated without spin–orbit coupling, which would split Hf 5d."], "caution": "The crystal's structure or ground state is in some doubt; see the notes after the results.", "values": {"filled_shells": {"Hf 5d": {"electrons_per_atom": 3.0, "centre_eV": -1.55, "lower_mark_eV": -3.3, "upper_mark_eV": -0.3}}, "states_at_the_fermi_level_per_eV_per_atom": 1.23, "mean_states_per_eV_per_atom_in_ranges_from_the_fermi_level": {"−1.5 to 0 eV": 1.18, "−0.3 to 0 eV": 1.29, "0 to 0.3 eV": 1.17, "0 to 1.5 eV": 1.16}, "shares_at_the_fermi_level_percent": {"Hf 5d": 85, "the rest": 15}, "states_at_the_fermi_level_per_eV_per_atom_of_its_element": {"Hf 5d": 1.05}}, "structure": {"cell": {"a": 3.203, "b": 15.36, "c": 5.473}, "sites": [["Hf", "4a", 0, 0, 0], ["Hf", "8c", 0, 0.1633, 0.3389]], "relaxed_in": "r²SCAN", "starting_structure": "a calculated one from the Alexandria database"}, "ground_state": {"method": "r²SCAN", "program": "our DFT code", "energy_above_hull_meV_per_atom": 86, "magnetic_order": "ferromagnetic", "kind_of_order_is_decided_in_this_method": false}, "notes_on_the_results": {"notes": ["Within 1.5 eV of the Fermi level the density of states, per eV and atom and averaged over about 0.1 eV, is highest (1.44) at +1.15 eV. Within 1.5 eV of the Fermi level it is lowest (0.85) at the upper end of that range.", "The remaining notes are on the crystal's structure and ground state.", "Another structure of this formula, a measured one (COD 1539076) in space group P6_3/mmc, lies 86 meV per atom below the crystal.", "The magnetic order is undecided, since the lowest states are too close to rank with confidence. DFT often gives a metal weak moments that the real one lacks, so this one's may not be real."]}, "run_times": {"this_property": ["Our DFT code, r²SCAN single point with density of states (3 atoms, 13×13×13 k-mesh, 24×24×24 k-mesh for the density of states, spin-polarised): 1.8 min on 16 vCPUs (AMD EPYC)."]}}